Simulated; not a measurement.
{"formula": "Nd2TiO5", "space_group": "Pnma", "property": "relaxed structure and formation energy", "method": {"name": "r²SCAN", "program": "our DFT code", "known_error": "On compounds of trivalent lanthanides with 4f in the core in our tests, it missed measured volumes by 1.5% and five formation enthalpies by 0.1 eV per atom on average. Its competing phases and elements may have used any of our builds. Put on one zero, their energies agreed within 0.13 meV per atom in nine of ten, but about one magnetic run in fifty ended in another state."}, "notes": ["A learned potential took the relaxation's first steps, and DFT finished it. No distortion of lower symmetry was looked for, except any that an order of spins or orbitals brings, so the crystal may be unstable against one.", "The hull is built from a list of measured and predicted phases of these elements, in the same method. Most of those were relaxed by a learned potential and then loosely by DFT, which in a few left the potential's cell as it was.", "A label such as Nd1 counts that element's sites, in the structure's order.", "The formation energy is relative to double hcp Nd, ω-Ti (lower in r²SCAN than its usual form) and O₂ molecules.", "Our list of phases has no other structure of this formula, so none was compared.", "Nd is calculated as trivalent, with its 4f electrons held in the core, so their moment and levels are left out. Its PAW file is pslibrary's, regenerated with an added f projector that was set by agreement with VASP.", "Holding 4f in the core leaves false steps in formation energy from one lanthanide to the next. In our tests against measurement, and relative to La₂O₃, the sesquioxides in plain r²SCAN are bound too weakly by 0.4 eV for each Pr, 0.25 for Nd and 0.1 for Sm, and too strongly by up to 0.1 for Tb to Er and 0.2 for Tm. Gd's and Lu's, with 4f in the valence, are 0.15 and 0.2 too weak on that scale. The steps are smaller in alloys. The energy above the hull mostly cancels these steps. A frozen 4f shell overstates the lanthanides' contraction. In our r²SCAN tests against measured cells, insulators' volumes were typically 2% too large with Pr or Nd and 1 to 2% too small with Dy to Tm, against 0.5% too large with Y, La or Lu.", "The gap in r²SCAN is usually too narrow, but the 4f levels that are left out, above all Pr's and Tb's, can really lie inside a wide gap, and make the real one narrower still."], "structure": {"cell": {"a": 10.756, "b": 3.841, "c": 11.484}, "sites": [["Nd", "4c", 0.1056, 0.25, 0.2198], ["Nd", "4c", 0.1379, 0.25, 0.556], ["Ti", "4c", 0.1828, 0.25, 0.8757], ["O", "4c", 0.0223, 0.25, 0.841], ["O", "4c", 0.223, 0.25, 0.0355], ["O", "4c", 0.2644, 0.25, 0.3784], ["O", "4c", 0.2667, 0.25, 0.7299], ["O", "4c", 0.4913, 0.25, 0.1039]], "relaxed_in": "r²SCAN", "before_relaxation": {"source": "a measured one from the Crystallography Open Database", "space_group": "Pnma", "cell": {"a": 10.72, "b": 3.84, "c": 11.361}, "sites": [["Nd", "4c", 0.1042, 0.25, 0.219], ["Nd", "4c", 0.1364, 0.25, 0.5592], ["Ti", "4c", 0.1851, 0.25, 0.8757], ["O", "4c", 0.024, 0.25, 0.839], ["O", "4c", 0.225, 0.25, 0.038], ["O", "4c", 0.266, 0.25, 0.38], ["O", "4c", 0.27, 0.25, 0.729], ["O", "4c", 0.493, 0.25, 0.101]]}}, "values": {"formation_energy_eV_per_atom": -3.626, "energy_above_hull_meV_per_atom": 0, "band_gap_eV": 3.88, "gap_is_direct": false, "least_direct_gap_eV": 4.0, "density_g_per_cm3": 5.83, "volume_Å3_per_atom": 14.83, "magnetic_order_without_4f_moments": "none", "dimensions_of_bonding": 3, "is_polar": false, "nearest_neighbours_Å": {"Ti–O": 1.77, "Nd–O": 2.36}, "neighbours": {"Nd1 and Nd2": "7 O at 2.36 to 2.50 Å", "Ti": "5 O at 1.77 to 2.00 Å [TiO₅ square pyramid]", "O1": "1 Ti at 1.77 Å and 2 Nd at 2.46 Å", "O2 and O4": "1 Ti at 1.89 to 1.90 Å and 3 Nd at 2.36 to 2.47 Å", "O3": "2 Ti at 2.00 Å (147° apart) and 2 Nd at 2.45 and 2.50 Å", "O5": "4 Nd (1 at 2.37, 1 at 2.42 and 2 at 2.43 Å)"}, "shortest_distances_of_other_pairs_Å": {"Nd–Ti": 3.42, "Nd–Nd": 3.76, "Ti–Ti": 3.84}, "lowest_mixture_of_other_formulas": [{"formula": "Nd2Ti2O7", "space_group": "P2_1", "share_of_atoms": 0.688, "formation_energy_eV_per_atom": -3.596, "structure_is_from": "the Materials Project"}, {"formula": "Nd2O3", "space_group": "Ia-3", "share_of_atoms": 0.312, "formation_energy_eV_per_atom": -3.616, "structure_is_from": "the Materials Project"}], "energy_above_that_mixture_meV_per_atom": -24}, "measured": ["Measured at an unlisted temperature: a = 10.720 Å, b = 3.840 Å and c = 11.361 Å (Müller-Buschbaum and Scheunemann, Journal of Inorganic and Nuclear Chemistry, 1973; COD 2002193). The relaxed volume is 1.4% larger. In the measured cell, the relaxed fractional coordinates put every atom within 0.04 Å of its measured place.", "Measured: volume 14.61 Å³/atom (diffraction)."], "notes_on_the_results": {"notes": ["Through its 7 O, Nd1 shares edges with 5 Nd and 2 Ti, and corners with 2 Nd and 3 Ti. Through its 7 O, Nd2 shares edges with 7 Nd and 2 Ti, and corners with 2 Nd and 1 Ti. Through its 5 O, Ti shares edges with 4 Nd, and corners with 4 Nd and 2 Ti (Ti–O–Ti 147°).", "The relaxed crystal is itself among the listed phases, one from the Materials Project, and the Materials Project or the COD lists a sample in its space group.", "No moments survive from a start with parallel spins.", "The band gap is indirect, from a point near k = (0.5, 0.35, 0) to Γ. The least direct gap lies at Γ. Here k is in the reciprocal axes of the conventional cell."]}, "run_times": {"relaxation_and_ground_state": ["The learned potential PET-OMat, first guess at the structure, which DFT may not use (32 atoms): 10 s on 4 vCPUs (Intel Xeon).", "Our DFT code, r²SCAN single point (32 atoms, 20 k-points, spin-polarised): 34 s on 4 vCPUs (AMD EPYC).", "Our DFT code, r²SCAN single point (32 atoms, 90 k-points): 13 s on 16 vCPUs (AMD EPYC).", "Our DFT code, r²SCAN relaxation (32 atoms, 20 k-points, 6 steps): 13 s on 16 vCPUs (AMD EPYC).", "Our DFT code, r²SCAN single point with band energies, 3 runs (32 atoms, 20 k-points): from 13 s (bands at 25 k-points) to 18 s (bands at 58 k-points) on 16 vCPUs (AMD EPYC), summing to 46 s.", "Together these used 22 vCPU-minutes."]}}